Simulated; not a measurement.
{"formula": "K6Br5", "space_group": "C2/m", "property": "effective masses", "method": {"name": "r²SCAN+rVV10 without spin–orbit coupling or phonons, as the bare bands' conductivity masses, averaged over each edge's carriers at 300 K", "program": "The DFT code and BoltzTraP2 26.3.1", "known_error": "Our tests don't cover masses that fail their checks, or that are from a gap under 0.1 eV."}, "notes": ["The remaining notes are on the crystal's structure and ground state.", "r²SCAN+rVV10 can choose the wrong magnetic order, or give one to a crystal that really has none."], "caution": "Some of these results are doubtful; see the notes after them.", "structure": {"cell": {"a": 8.026, "b": 13.897, "c": 8.026, "beta": 109.5}, "sites": [["K", "4i", 0.2515, 0, 0.7501], ["K", "8j", 0.2514, 0.1658, 0.2514], ["Br", "2a", 0, 0, 0], ["Br", "4g", 0, 0.332, 0], ["Br", "4h", 0, 0.1664, 0.5]], "relaxed_in": "r²SCAN+rVV10", "starting_structure": "a calculated one from the Alexandria database"}, "values": {"electron_mass_mₑ": null, "hole_mass_mₑ": null}, "ground_state": {"method": "r²SCAN+rVV10", "program": "dft", "energy_above_hull_meV_per_atom": 37, "magnetic_order": "ferromagnetic", "kind_of_order_is_decided_in_this_method": false}, "notes_on_the_results": {"notes": ["Carrier masses, by BoltzTraP2 on the DFT code's bands in r²SCAN+rVV10 without spin–orbit coupling, whose gap is 0.08 eV. They are averaged over the carriers in all of a band edge's valleys at 300 K, with one relaxation time. Below, k is in the reciprocal axes of the conventional cell. The figures in these notes are only a guide, and aren't given as values.", "Electrons, whose edge lies at Γ: 0.53 mₑ in all directions. Their density-of-states mass, that of one band with both spins which would hold as many carriers as all their valleys do, is 0.33 mₑ. At the edge's own wavevector, the next band of its spin lies 2.21 eV higher. Among the states within 0.1 eV of the edge, that vertical distance falls to about 2.01 eV. The other spin's edge lies about 1.35 eV higher.", "Holes, whose edge lies at the zone-boundary point k = (0, 1, 0.5): 3.26 mₑ at 19° from the normal to the ab plane, 3.64 at 19° from a and 3.73 along b, with a harmonic mean of 3.53. Their density-of-states mass, that of one band with both spins which would hold as many carriers as all their valleys do, is 3.31 mₑ. At the edge's own wavevector, the next band of its spin lies 4.54 eV lower. Among the states within 0.1 eV of the edge, that vertical distance falls to about 4.35 eV. The other spin's edge lies about 4.34 eV lower.", "With a gap under 0.1 eV the masses are unsure, since a slight error in the levels could close it, or change a light mass greatly.", "The remaining notes are on the crystal's structure and ground state.", "The magnetic order is undecided, since a rougher run with opposed spins, which are slight within the atomic spheres, ended near or below parallel spins and wasn't followed up.", "In r²SCAN+rVV10, a gap as narrow as this crystal's is often half the real one, or less."]}, "run_times": {"this_property": ["r²SCAN+rVV10 single point with band energies, 5 runs (11 atoms, 6×6×6 k-mesh, spin-polarised): from 20 s (bands at 39 k-points) to 72 s (bands at 320 k-points) on 16 vCPUs (Intel Xeon), summing to 3.5 min.", "BoltzTraP2, band interpolation and Boltzmann transport (11 atoms, 2 bands, 543 irreducible k-points): 7 s on 4 vCPUs (Intel Xeon).", "Together these used 56 vCPU-minutes."]}}